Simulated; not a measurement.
{"material": "amorphous Ge₁₅P₁₀Se₄₀Te₃₅", "nominal_atomic_percent": {"Ge": 15.0, "P": 10.0, "Se": 40.0, "Te": 35.0}, "how_its_cells_were_made": "A learned potential (a NEP) cooled 6 melts of about 100 atoms (starting temperature 1200 K) at 0.7 K/ps, under 0.3 GPa, and another, PET-MAD, annealed them. VASP, in r²SCAN+rVV10 without spin, then relaxed each glass's atoms and volume at 0 K. The melts were cooled under a load, which was chosen to bring six trial glasses near their measured densities. So fast a quench leaves more disorder than a real glass has, and the composition may really crystallise or unmix.", "cell": "Number 6 of 6. One cell's values scatter about the glass's.", "atoms_in_the_cell": {"Ge": 15, "P": 10, "Se": 40, "Te": 35}, "structure": {"method": "A learned potential's quench, last relaxed in r²SCAN+rVV10 by our DFT code.", "cubic_cell_side_angstrom": 14.813, "positions_angstrom": {"Ge": [[8.82, 8.58, 12.57], [11.61, 7.27, 10.99], [7.85, 9.55, 4.02], [14.65, 9.22, 5.71], [8.43, 11.65, 10.16], [2.74, 13.73, 8.37], [1.16, 14.08, 11.54], [7.41, 12.78, 2.65], [10.37, 4.7, 8.44], [7.58, 6.54, 1.77], [14.21, 12.45, 4.43], [14.18, 9.71, 2.04], [8.77, 1.63, 9.89], [11.83, 3.91, 5.27], [11.3, 1.91, 0.59]], "P": [[7.01, 14.08, 11.92], [1.97, 5.98, 11.03], [0.1, 6.75, 10.01], [10.51, 4.66, 2.16], [5.22, 3.88, 1.37], [7.11, 6.12, 14.3], [9.12, 14.12, 12.68], [8.58, 0.93, 2.85], [8.2, 9.87, 0.74], [5.03, 5.37, 14.5]], "Se": [[1.96, 6.83, 13.17], [14.05, 9.18, 13.1], [8.4, 14.18, 6.95], [13.88, 12.08, 2.08], [6.57, 8.11, 13.28], [11.41, 4.26, 0.1], [13.24, 8.56, 3.91], [1.2, 11.08, 5.13], [5.98, 14.79, 13.77], [6.71, 0.3, 9.95], [10.18, 13.08, 10.94], [14.27, 13.33, 10.05], [9.78, 10.23, 13.97], [3.59, 4.88, 2.68], [9.8, 4.8, 6.12], [7.16, 4.3, 2.48], [4.39, 12.72, 7.04], [12.46, 5.05, 3.29], [0.38, 8.99, 10.28], [9.56, 13.64, 3.05], [12.0, 3.11, 8.95], [0.63, 12.65, 8.09], [12.84, 8.73, 0.37], [6.4, 0.1, 2.41], [9.11, 8.76, 5.77], [9.92, 6.49, 12.49], [3.26, 13.34, 10.7], [6.46, 11.49, 4.42], [9.92, 6.87, 2.08], [12.3, 1.01, 13.41], [13.47, 5.92, 11.6], [6.52, 11.92, 11.59], [8.95, 1.45, 0.65], [9.57, 10.24, 2.52], [9.38, 1.51, 12.21], [11.05, 6.97, 8.67], [6.24, 8.05, 3.05], [5.1, 8.74, 6.38], [8.94, 9.32, 10.32], [6.97, 11.82, 0.53]], "Te": [[0.4, 0.01, 4.94], [3.66, 10.49, 1.05], [5.65, 6.7, 9.94], [13.06, 10.2, 7.56], [0.99, 13.11, 13.95], [0.9, 2.3, 9.08], [3.1, 8.14, 10.3], [8.49, 11.72, 7.58], [1.63, 7.44, 6.4], [6.63, 2.28, 6.17], [3.82, 10.29, 7.93], [14.57, 0.84, 14.59], [13.82, 4.35, 6.87], [0.37, 5.38, 14.54], [3.15, 11.07, 13.28], [3.47, 1.49, 8.36], [12.12, 9.79, 11.58], [0.85, 1.91, 11.82], [10.34, 0.84, 7.93], [7.22, 8.11, 7.65], [1.78, 8.67, 1.95], [4.54, 1.41, 4.53], [5.25, 3.87, 12.4], [8.18, 4.15, 9.76], [6.01, 4.94, 5.96], [11.98, 11.97, 5.74], [0.7, 5.41, 4.81], [11.26, 1.41, 4.78], [2.56, 2.79, 5.96], [4.28, 5.08, 8.08], [12.86, 1.08, 2.53], [3.66, 12.88, 2.86], [1.88, 0.11, 2.61], [4.04, 1.52, 12.91], [1.89, 3.63, 1.22]]}}, "density": {"method": "The volume that VASP's r²SCAN+rVV10 gave after the learned potential's quench.", "known_error": "It was about 4% under the measured density in 32 chalcogenide glasses and films.", "g_per_cm3": 4.61}, "thermal_conductivity": {"method": "Calculated by the harmonic theory of Allen and Feldman, in r²SCAN+rVV10 without spin, by our plane-wave PAW DFT code. That relaxed the cell's atoms again at its volume, to 0.003 eV/Å, and found its force constants by perturbation theory, at 300 eV and Γ. They were interpolated to 4×4×4 wavevectors. The long-ranged forces of the Born charges are left out in this cell, where the filled and empty levels at that k-point, which may be a defect's, lie within 0.5 eV, and the levels there are smeared by 0.05 eV. A mode's diffusivity sums its couplings to the others by the heat flux, and we gave that sum's delta function a Gaussian's standard deviation of 0.35 meV, which is four spacings of the lower half of the modes. The modes have Bose–Einstein statistics, and the structure is frozen at every temperature. Anharmonicity, the long free paths of sound waves, any electrons' heat and a film's interfaces are left out.", "known_error": "It usually reads low, and it failed its check on changes. For about 35 chalcogenide glasses and films at room temperature, it gave a median of about 0.75 of the measured value, and 0.6 to 1.15 for eight in ten. Most bulk selenides read about 0.7, as did Ge₂Sb₂Te₅, the best-measured film, while one laboratory's films and two Te-rich glasses mostly read high. It followed the changes among bulk Ge–Ga–Se glasses, but among like tellurides it did worse than assuming none. Other temperatures are unchecked, and many such glasses soften or crystallise below 600 K.", "at_300_k_w_per_m_k": 0.124, "along_x_y_and_z_at_300_k_w_per_m_k": [0.112, 0.131, 0.129], "by_temperature_w_per_m_k": {"100 K": 0.116, "150 K": 0.121, "200 K": 0.123, "250 K": 0.123, "300 K": 0.124, "400 K": 0.125, "500 K": 0.125, "600 K": 0.125}}, "run_times": ["r²SCAN+rVV10 relaxation, perturbation theory and Allen–Feldman sums in our DFT code (100 atoms): 1,048 s on 16 vCPUs (AMD EPYC)."]}